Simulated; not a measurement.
{"formula": "La5MgAl4", "space_group": "P4/mmm", "property": "plasma frequency and Fermi velocity", "method": {"name": "r²SCAN", "program": "The DFT code and BoltzTraP2 26.3.1", "known_error": "In our tests on 28 metals, its plasma frequencies missed the measured ones by 13% in the median and were mostly too high, most of all in the magnets Fe and FeSn, at 1.7 and 2.6 times the measured."}, "notes": ["BoltzTraP2 interpolated the bands from 1273 irreducible k-points. The sums over the Fermi surface are at 300 K, without spin–orbit coupling. The plasma frequency is Drude's, unscreened. All electrons are taken to have one mean free path λ, which isn't calculated. Correlations that make electrons heavier are left out.", "These are the figures of the magnetic order that is given, and can change much with that order."], "caution": "The crystal's structure or ground state is in some doubt; see the notes after the results.", "values": {"plasma_frequency_eV": 2.41, "rms_fermi_velocity_1e5_m_per_s": 3.22, "resistivity_times_mean_free_path_1e-16_ohm_m2": 32.8, "lowest_plasma_frequency_eV": 1.86, "highest_plasma_frequency_eV": 2.64, "resistivity_times_mean_free_path_along_best_axis_1e-16_ohm_m2": 27.9, "resistivity_times_mean_free_path_along_worst_axis_1e-16_ohm_m2": 50.8, "spin_polarisation_of_current_percent": 2}, "structure": {"cell": {"a": 3.827, "c": 19.476}, "sites": [["La", "1a", 0, 0, 0], ["La", "2g", 0, 0, 0.1949], ["La", "2g", 0, 0, 0.3888], ["Mg", "1d", 0.5, 0.5, 0.5], ["Al", "2h", 0.5, 0.5, 0.0971], ["Al", "2h", 0.5, 0.5, 0.2948]], "relaxed_in": "r²SCAN", "starting_structure": "a calculated one from the Alexandria database"}, "ground_state": {"method": "r²SCAN", "program": "dft", "energy_above_hull_meV_per_atom": 70, "magnetic_order": "ferromagnetic", "kind_of_order_is_decided_in_this_method": false}, "notes_on_the_results": {"notes": ["The plasma frequency is 2.64 eV in the ab plane and 1.86 along c, with a root mean square of 2.41.", "The resistivity times λ is 27.9 × 10⁻¹⁶ Ω m² in the ab plane and 50.8 along c, with a harmonic mean of 32.8.", "The mean plasma frequency is 1.72 eV for the majority spin and 1.69 eV for the minority spin, which add in squares. In these sums the two spins have 0.33 and 0.29 states per eV and atom, with root-mean-square velocities of 3.15 and 3.29 × 10⁵ m/s. With one relaxation time, the current's spin polarisation is 2%, in favour of the majority spin.", "The remaining notes are on the crystal's structure and ground state.", "The magnetic order is undecided, since no order with opposed spins was tried. DFT often gives a metal weak moments that the real one lacks, so this one's may not be real."]}, "run_times": {"this_property": ["r²SCAN single point with band energies, 10 runs (10 atoms, 324 k-points, spin-polarised): from 25 s (bands at 44 k-points) to 56 s (bands at 636 k-points) on 16 vCPUs (AMD EPYC), summing to 6.3 min.", "BoltzTraP2, band interpolation and Boltzmann transport, 5 runs (10 atoms): from 5 s (22 bands, 44 irreducible k-points) to 17 s (22 bands, 1,273 irreducible k-points) on 4 vCPUs (Intel Xeon), summing to 44 s.", "Together these used 1.7 vCPU-hours."]}}